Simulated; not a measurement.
{"formula": "NaLi2PO4", "space_group": "Pnma", "property": "infrared spectrum", "method": {"name": "r²SCAN, from the harmonic vibrations at Γ and the Born charges", "program": "dft", "known_error": "In our tests of r²SCAN on 200 measured infrared and Raman lines of 41 crystals, half of the frequencies were within 1.6% and nine in ten within 7%, soft ones worst, but no intensity was compared with a measurement."}, "notes": ["By symmetry, the optical modes are 14Ag + 10B1g + 14B2g + 10B3g, seen in Raman spectra alone; 13B1u + 9B2u + 13B3u, seen in infrared spectra alone; and 10Au, seen in neither.", "Only a few kinds of bond are examined in naming a mode's motion, so it may also stretch others.", "The lines are at their harmonic, transverse frequencies. Stability away from Γ wasn't calculated. Intensities are areas, averaged over directions and for a mole of the formula as it's written. A relative one has the largest as 100, and is null where symmetry forbids the line. Brackets give the direction of the field that is absorbed. Only the main shares of the kinetic energy are given.", "The remaining notes are on the crystal's structure and ground state.", "The gap in r²SCAN is typically 20 to 30% too narrow, by our tests."], "caution": "Some of these results are doubtful; see the notes after them.", "structure": {"cell": {"a": 9.944, "b": 6.867, "c": 4.899}, "sites": [["Na", "4c", 0.1122, 0.25, 0.2389], ["Li", "8d", 0.1558, 0.0004, 0.7092], ["P", "4c", 0.4027, 0.25, 0.7023], ["O", "4c", 0.0562, 0.25, 0.7428], ["O", "4c", 0.3804, 0.25, 0.3888], ["O", "8d", 0.1618, 0.5657, 0.3251]], "relaxed_in": "r²SCAN", "starting_structure": "a measured one from the Crystallography Open Database"}, "values": {"infrared_active_lines": 35, "strongest_line_cm-1": 1036, "its_intensity_km_per_mol": 720, "total_intensity_km_per_mol": 3911, "highest_polar_longitudinal_frequency_cm-1": 1135, "lines": [{"frequency_cm-1": 76, "symmetry": "B3u (∥ a)", "relative_intensity": 1, "raman_active": false, "kinetic_energy": "Na 45%, O 34%, P 16%"}, {"frequency_cm-1": 78, "symmetry": "Ag", "relative_intensity": null, "raman_active": true, "kinetic_energy": "Na 62%, O 28%"}, {"frequency_cm-1": 93, "symmetry": "B3g", "relative_intensity": null, "raman_active": true, "kinetic_energy": "O 66%, Na 22%", "motion": "turns PO₄ groups"}, {"frequency_cm-1": 99, "symmetry": "B2g", "relative_intensity": null, "raman_active": true, "kinetic_energy": "Na 65%, O 22%"}, {"frequency_cm-1": 114, "symmetry": "B1u (∥ c)", "relative_intensity": 3, "raman_active": false, "kinetic_energy": "Na 77%, O 18%"}, {"frequency_cm-1": 126, "symmetry": "Au", "relative_intensity": null, "raman_active": false, "kinetic_energy": "O 50%, Na 31%, P 17%"}, {"frequency_cm-1": 128, "symmetry": "B1g", "relative_intensity": null, "raman_active": true, "kinetic_energy": "O 59%, Na 33%"}, {"frequency_cm-1": 137, "symmetry": "Ag", "relative_intensity": null, "raman_active": true, "kinetic_energy": "O 61%, P 30%", "motion": "shifts PO₄ groups"}, {"frequency_cm-1": 149, "symmetry": "B2g", "relative_intensity": null, "raman_active": true, "kinetic_energy": "Na 66%, O 20%"}, {"frequency_cm-1": 151, "symmetry": "B3u (∥ a)", "relative_intensity": 6, "raman_active": false, "kinetic_energy": "Na 57%, O 29%"}, {"frequency_cm-1": 167, "symmetry": "Ag", "relative_intensity": null, "raman_active": true, "kinetic_energy": "O 58%, Na 35%"}, {"frequency_cm-1": 168, "symmetry": "B1u (∥ c)", "relative_intensity": 8, "raman_active": false, "kinetic_energy": "Na 50%, O 39%"}, {"frequency_cm-1": 171, "symmetry": "B3g", "relative_intensity": null, "raman_active": true, "kinetic_energy": "O 54%, P 31%", "motion": "shifts PO₄ groups"}, {"frequency_cm-1": 177, "symmetry": "Au", "relative_intensity": null, "raman_active": false, "kinetic_energy": "O 76%", "motion": "turns PO₄ groups"}, {"frequency_cm-1": 178, "symmetry": "Ag", "relative_intensity": null, "raman_active": true, "kinetic_energy": "Na 56%, O 32%"}, {"frequency_cm-1": 180, "symmetry": "B2g", "relative_intensity": null, "raman_active": true, "kinetic_energy": "O 68%, P 31%", "motion": "shifts PO₄ groups"}, {"frequency_cm-1": 192, "symmetry": "B1g", "relative_intensity": null, "raman_active": true, "kinetic_energy": "O 83%, Li 17%", "motion": "turns PO₄ groups"}, {"frequency_cm-1": 195, "symmetry": "Ag", "relative_intensity": null, "raman_active": true, "kinetic_energy": "O 41%, Na 39%, P 18%"}, {"frequency_cm-1": 204, "symmetry": "B2g", "relative_intensity": null, "raman_active": true, "kinetic_energy": "O 62%, Na 19%, P 16%"}, {"frequency_cm-1": 208, "symmetry": "B3u (∥ a)", "relative_intensity": 7, "raman_active": false, "kinetic_energy": "Na 70%, O 25%"}, {"frequency_cm-1": 217, "symmetry": "B2u (∥ b)", "relative_intensity": 0, "raman_active": false, "kinetic_energy": "O 75%, Na 19%", "motion": "turns PO₄ groups"}, {"frequency_cm-1": 218, "symmetry": "B2g", "relative_intensity": null, "raman_active": true, "kinetic_energy": "O 50%, Na 43%"}, {"frequency_cm-1": 219, "symmetry": "B1u (∥ c)", "relative_intensity": 0, "raman_active": false, "kinetic_energy": "O 79%", "motion": "turns PO₄ groups"}, {"frequency_cm-1": 228, "symmetry": "B3u (∥ a)", "relative_intensity": 1, "raman_active": false, "kinetic_energy": "O 87%", "motion": "turns PO₄ groups"}, {"frequency_cm-1": 238, "symmetry": "Au", "relative_intensity": null, "raman_active": false, "kinetic_energy": "O 86%", "motion": "turns PO₄ groups"}, {"frequency_cm-1": 243, "symmetry": "B1u (∥ c)", "relative_intensity": 4, "raman_active": false, "kinetic_energy": "Na 42%, O 32%, P 22%"}, {"frequency_cm-1": 246, "symmetry": "B3g", "relative_intensity": null, "raman_active": true, "kinetic_energy": "O 77%", "motion": "turns PO₄ groups"}, {"frequency_cm-1": 246, "symmetry": "B1g", "relative_intensity": null, "raman_active": true, "kinetic_energy": "O 68%, P 31%", "motion": "shifts PO₄ groups"}, {"frequency_cm-1": 294, "symmetry": "B2u (∥ b)", "relative_intensity": 0, "raman_active": false, "kinetic_energy": "O 85%", "motion": "turns PO₄ groups"}, {"frequency_cm-1": 309, "symmetry": "B2u (∥ b)", "relative_intensity": 10, "raman_active": false, "kinetic_energy": "Na 55%, O 40%"}, {"frequency_cm-1": 309, "symmetry": "B3g", "relative_intensity": null, "raman_active": true, "kinetic_energy": "Na 53%, O 42%"}, {"frequency_cm-1": 309, "symmetry": "Au", "relative_intensity": null, "raman_active": false, "kinetic_energy": "Na 62%, O 32%"}, {"frequency_cm-1": 316, "symmetry": "B1g", "relative_intensity": null, "raman_active": true, "kinetic_energy": "Na 65%, O 34%"}, {"frequency_cm-1": 372, "symmetry": "B1g", "relative_intensity": null, "raman_active": true, "kinetic_energy": "Li 70%, O 29%"}, {"frequency_cm-1": 374, "symmetry": "Au", "relative_intensity": null, "raman_active": false, "kinetic_energy": "Li 78%, O 21%"}, {"frequency_cm-1": 380, "symmetry": "B2u (∥ b)", "relative_intensity": 0, "raman_active": false, "kinetic_energy": "Li 66%, O 33%"}, {"frequency_cm-1": 383, "symmetry": "B3g", "relative_intensity": null, "raman_active": true, "kinetic_energy": "Li 55%, O 43%"}, {"frequency_cm-1": 390, "symmetry": "Ag", "relative_intensity": null, "raman_active": true, "kinetic_energy": "Li 54%, O 42%"}, {"frequency_cm-1": 395, "symmetry": "B2g", "relative_intensity": null, "raman_active": true, "kinetic_energy": "O 47%, Li 47%"}, {"frequency_cm-1": 397, "symmetry": "B1u (∥ c)", "relative_intensity": 4, "raman_active": false, "kinetic_energy": "O 62%, Li 37%", "motion": "bends PO₄ groups"}, {"frequency_cm-1": 413, "symmetry": "Au", "relative_intensity": null, "raman_active": false, "kinetic_energy": "Li 73%, O 21%"}, {"frequency_cm-1": 414, "symmetry": "B1g", "relative_intensity": null, "raman_active": true, "kinetic_energy": "Li 90%"}, {"frequency_cm-1": 424, "symmetry": "B3u (∥ a)", "relative_intensity": 26, "raman_active": false, "kinetic_energy": "O 52%, Li 46%"}, {"frequency_cm-1": 427, "symmetry": "B2g", "relative_intensity": null, "raman_active": true, "kinetic_energy": "Li 52%, O 43%"}, {"frequency_cm-1": 430, "symmetry": "B2u (∥ b)", "relative_intensity": 0, "raman_active": false, "kinetic_energy": "Li 89%"}, {"frequency_cm-1": 432, "symmetry": "B1u (∥ c)", "relative_intensity": 40, "raman_active": false, "kinetic_energy": "Li 86%"}, {"frequency_cm-1": 433, "symmetry": "Ag", "relative_intensity": null, "raman_active": true, "kinetic_energy": "Li 63%, O 36%"}, {"frequency_cm-1": 435, "symmetry": "B1g", "relative_intensity": null, "raman_active": true, "kinetic_energy": "Li 87%"}, {"frequency_cm-1": 436, "symmetry": "B3u (∥ a)", "relative_intensity": 30, "raman_active": false, "kinetic_energy": "Li 53%, O 47%"}, {"frequency_cm-1": 437, "symmetry": "Ag", "relative_intensity": null, "raman_active": true, "kinetic_energy": "Li 75%, O 23%"}, {"frequency_cm-1": 437, "symmetry": "B3g", "relative_intensity": null, "raman_active": true, "kinetic_energy": "Li 94%"}, {"frequency_cm-1": 438, "symmetry": "Au", "relative_intensity": null, "raman_active": false, "kinetic_energy": "Li 86%"}, {"frequency_cm-1": 442, "symmetry": "B2u (∥ b)", "relative_intensity": 47, "raman_active": false, "kinetic_energy": "Li 86%"}, {"frequency_cm-1": 444, "symmetry": "B3g", "relative_intensity": null, "raman_active": true, "kinetic_energy": "Li 82%, O 15%"}, {"frequency_cm-1": 453, "symmetry": "B1u (∥ c)", "relative_intensity": 8, "raman_active": false, "kinetic_energy": "Li 54%, O 44%"}, {"frequency_cm-1": 461, "symmetry": "Ag", "relative_intensity": null, "raman_active": true, "kinetic_energy": "Li 74%, O 24%"}, {"frequency_cm-1": 463, "symmetry": "B3u (∥ a)", "relative_intensity": 4, "raman_active": false, "kinetic_energy": "Li 83%, O 15%"}, {"frequency_cm-1": 464, "symmetry": "B2g", "relative_intensity": null, "raman_active": true, "kinetic_energy": "Li 61%, O 36%"}, {"frequency_cm-1": 480, "symmetry": "B2u (∥ b)", "relative_intensity": 0, "raman_active": false, "kinetic_energy": "O 73%, Li 27%", "motion": "bends PO₄ groups"}, {"frequency_cm-1": 482, "symmetry": "B1u (∥ c)", "relative_intensity": 0, "raman_active": false, "kinetic_energy": "Li 86%"}, {"frequency_cm-1": 490, "symmetry": "Au", "relative_intensity": null, "raman_active": false, "kinetic_energy": "O 76%, Li 23%", "motion": "bends PO₄ groups"}, {"frequency_cm-1": 498, "symmetry": "B1g", "relative_intensity": null, "raman_active": true, "kinetic_energy": "O 69%, Li 30%", "motion": "bends PO₄ groups"}, {"frequency_cm-1": 500, "symmetry": "B2g", "relative_intensity": null, "raman_active": true, "kinetic_energy": "Li 86%"}, {"frequency_cm-1": 502, "symmetry": "B3g", "relative_intensity": null, "raman_active": true, "kinetic_energy": "O 70%, Li 29%", "motion": "bends PO₄ groups"}, {"frequency_cm-1": 509, "symmetry": "B3u (∥ a)", "relative_intensity": 0, "raman_active": false, "kinetic_energy": "Li 87%"}, {"frequency_cm-1": 576, "symmetry": "B3u (∥ a)", "relative_intensity": 11, "raman_active": false, "kinetic_energy": "O 69%, P 28%", "motion": "bends PO₄ groups"}, {"frequency_cm-1": 578, "symmetry": "B1u (∥ c)", "relative_intensity": 13, "raman_active": false, "kinetic_energy": "O 69%, P 25%", "motion": "bends PO₄ groups"}, {"frequency_cm-1": 583, "symmetry": "B3u (∥ a)", "relative_intensity": 1, "raman_active": false, "kinetic_energy": "O 68%, P 24%", "motion": "bends PO₄ groups"}, {"frequency_cm-1": 584, "symmetry": "B1u (∥ c)", "relative_intensity": 4, "raman_active": false, "kinetic_energy": "O 78%, P 16%", "motion": "bends PO₄ groups"}, {"frequency_cm-1": 585, "symmetry": "Ag", "relative_intensity": null, "raman_active": true, "kinetic_energy": "O 71%, P 24%", "motion": "bends PO₄ groups"}, {"frequency_cm-1": 592, "symmetry": "B2u (∥ b)", "relative_intensity": 21, "raman_active": false, "kinetic_energy": "O 70%, P 22%", "motion": "bends PO₄ groups"}, {"frequency_cm-1": 596, "symmetry": "Au", "relative_intensity": null, "raman_active": false, "kinetic_energy": "O 71%, P 18%", "motion": "bends PO₄ groups"}, {"frequency_cm-1": 598, "symmetry": "B2g", "relative_intensity": null, "raman_active": true, "kinetic_energy": "O 66%, P 21%", "motion": "bends PO₄ groups"}, {"frequency_cm-1": 599, "symmetry": "Ag", "relative_intensity": null, "raman_active": true, "kinetic_energy": "O 68%, P 20%", "motion": "bends PO₄ groups"}, {"frequency_cm-1": 612, "symmetry": "B1g", "relative_intensity": null, "raman_active": true, "kinetic_energy": "O 81%", "motion": "bends PO₄ groups"}, {"frequency_cm-1": 624, "symmetry": "B3g", "relative_intensity": null, "raman_active": true, "kinetic_energy": "O 72%, P 17%", "motion": "bends PO₄ groups"}, {"frequency_cm-1": 640, "symmetry": "B2g", "relative_intensity": null, "raman_active": true, "kinetic_energy": "O 67%, Li 23%", "motion": "bends PO₄ groups"}, {"frequency_cm-1": 934, "symmetry": "Ag", "relative_intensity": null, "raman_active": true, "kinetic_energy": "O 98%", "motion": "stretches P–O symmetrically"}, {"frequency_cm-1": 937, "symmetry": "B3u (∥ a)", "relative_intensity": 2, "raman_active": false, "kinetic_energy": "O 96%", "motion": "stretches P–O symmetrically"}, {"frequency_cm-1": 939, "symmetry": "B1u (∥ c)", "relative_intensity": 2, "raman_active": false, "kinetic_energy": "O 98%", "motion": "stretches P–O symmetrically"}, {"frequency_cm-1": 941, "symmetry": "B2g", "relative_intensity": null, "raman_active": true, "kinetic_energy": "O 96%", "motion": "stretches P–O symmetrically"}, {"frequency_cm-1": 998, "symmetry": "Ag", "relative_intensity": null, "raman_active": true, "kinetic_energy": "O 58%, P 42%", "motion": "stretches P–O antisymmetrically"}, {"frequency_cm-1": 1005, "symmetry": "B1u (∥ c)", "relative_intensity": 95, "raman_active": false, "kinetic_energy": "O 59%, P 41%", "motion": "stretches P–O antisymmetrically"}, {"frequency_cm-1": 1014, "symmetry": "B3u (∥ a)", "relative_intensity": 39, "raman_active": false, "kinetic_energy": "O 57%, P 43%", "motion": "stretches P–O antisymmetrically"}, {"frequency_cm-1": 1016, "symmetry": "B2g", "relative_intensity": null, "raman_active": true, "kinetic_energy": "O 57%, P 42%", "motion": "stretches P–O antisymmetrically"}, {"frequency_cm-1": 1019, "symmetry": "Ag", "relative_intensity": null, "raman_active": true, "kinetic_energy": "O 59%, P 41%", "motion": "stretches P–O antisymmetrically"}, {"frequency_cm-1": 1036, "symmetry": "B2u (∥ b)", "relative_intensity": 100, "raman_active": false, "kinetic_energy": "O 58%, P 42%", "motion": "stretches P–O antisymmetrically"}, {"frequency_cm-1": 1040, "symmetry": "B2g", "relative_intensity": null, "raman_active": true, "kinetic_energy": "O 57%, P 42%", "motion": "stretches P–O antisymmetrically"}, {"frequency_cm-1": 1045, "symmetry": "B3g", "relative_intensity": null, "raman_active": true, "kinetic_energy": "O 56%, P 44%", "motion": "stretches P–O antisymmetrically"}, {"frequency_cm-1": 1046, "symmetry": "B3u (∥ a)", "relative_intensity": 51, "raman_active": false, "kinetic_energy": "O 60%, P 39%", "motion": "stretches P–O antisymmetrically"}, {"frequency_cm-1": 1078, "symmetry": "Au", "relative_intensity": null, "raman_active": false, "kinetic_energy": "O 56%, P 43%", "motion": "stretches P–O antisymmetrically"}, {"frequency_cm-1": 1090, "symmetry": "B1g", "relative_intensity": null, "raman_active": true, "kinetic_energy": "O 56%, P 44%", "motion": "stretches P–O antisymmetrically"}, {"frequency_cm-1": 1119, "symmetry": "B1u (∥ c)", "relative_intensity": 0, "raman_active": false, "kinetic_energy": "O 56%, P 44%", "motion": "stretches P–O antisymmetrically"}]}, "ground_state": {"method": "r²SCAN", "program": "dft", "energy_above_hull_meV_per_atom": 0, "magnetic_order": "none"}, "notes_on_the_results": {"notes": ["The second strongest line, at 1005 cm⁻¹, is 95% as strong as the strongest, so a small error could make them change places.", "The Born charges, as means over directions and each element's atoms, are 1.08 for Na, 1.03 for Li, 3.11 for P and −1.56 for O. A line's dipole needn't follow from the mean Born charges, since their principal values run from −2.24 to −1.17 for O."]}, "run_times": {"this_property": ["r²SCAN DFPT Γ-point phonons, permittivity and Born charges with their ground state (32 atoms, 36 k-points, further k-points of its own for the field's response): 73 s on 16 vCPUs (Intel Xeon)."]}}